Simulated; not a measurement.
{"formula": "Li4PbCu3F12", "space_group": "Im-3", "property": "orbital make-up of the electronic states", "method": {"name": "r²SCAN+U (U = 3 eV on Cu), with Löwdin's projections of the states", "program": "our DFT code", "known_error": "In our tests on eleven compounds of Cr to Ni, VASP's U, which acts on other orbitals than our DFT code's, gave the d states 1 to 9 points more of the valence edge, in one made the lowest empty state another band's, and moved the d states' centre up by up to 0.4 eV and the anion's p down by up to 0.6 in the five where those were compared, while another choice of orbitals often changes a share by 10 to 60% of itself."}, "notes": ["Our DFT code projects the states on free atoms' orbitals, made orthogonal by Löwdin's method, and our own script averages over energy, so counts and shares are approximate.", "A shell's centre is the mean energy of the middle 80% of its filled states, over all its element's atoms, and its marks are the means around their 10% and 90% points. Its count includes its share of the bonds, so a formally empty shell has one too.", "What a shell has below the lowest energy that is counted, as in the 2s bands of N, O and F, is left out, so its count can be short.", "Energies are from the valence-band top, and states are counted down to −12 eV, or −17 for Pb 6s. A shell may have gaps between its marks, so its centre is a mean and needn't be a level. Weight in a distant band can pull a mark far out, and the centre too.", "The U lowers the filled states of the shell that it acts on and raises the empty ones, so these figures depend on its size.", "The shares of the highest filled and the lowest empty state are means over any states that are degenerate with them. Those within 0.3 eV can differ, since a flatter band nearby can outweigh that state.", "The rest of the states lies in shells that aren't named, such as most elements' outer s, or in no orbital, as between the atoms. Most metals' empty p shells aren't projected on, so their neighbours' counts and shares take in part of that weight.", "These states are calculated without spin–orbit coupling, which would split Pb 6p.", "The remaining notes are on the crystal's structure and ground state.", "In our tests on five chlorides and bromides, the gap in r²SCAN with a U was up to 1.5 eV too narrow. We have tested no fluoride, whose gap may be several eV too narrow.", "r²SCAN+U can choose the wrong magnetic order, or give one to a crystal that really has none.", "Where Cu is beyond divalent, the gap and the moments can be false: r²SCAN with a U gave both to LaCuO₃, whose films are paramagnetic metals (Wang et al., arXiv:2504.07369, 2025)."], "caution": "The crystal's structure or ground state is in some doubt; see the notes after the results.", "structure": {"cell": {"a": 7.446}, "sites": [["Li", "8c", 0.25, 0.25, 0.25], ["Pb", "2a", 0, 0, 0], ["Cu", "6b", 0, 0.5, 0.5], ["F", "24g", 0, 0.175, 0.3133]], "relaxed_in": "r²SCAN+U (U = 3 eV on Cu)", "starting_structure": "a calculated one from the Alexandria database"}, "values": {"filled_shells": {"Pb 6s": {"electrons_per_atom": 1.9, "centre_eV": -4.19, "lower_mark_eV": -6.4, "upper_mark_eV": -0.3}, "Pb 6p": {"electrons_per_atom": 0.7, "centre_eV": -3.31, "lower_mark_eV": -4.7, "upper_mark_eV": -1.8}, "Cu 3d": {"electrons_per_atom": 9.1, "centre_eV": -2.69, "lower_mark_eV": -5.0, "upper_mark_eV": -1.0}, "F 2p": {"electrons_per_atom": 5.7, "centre_eV": -2.65, "lower_mark_eV": -4.5, "upper_mark_eV": -1.1}}, "shares_within_0.3_eV_of_the_valence_band_top_percent": {"F 2p": 60, "Pb 6s": 28, "Cu 3d": 11, "the rest": 2}, "shares_within_0.3_eV_of_the_conduction_band_bottom_percent": {"Cu 3d": 76, "F 2p": 21, "Pb 6p": 1, "the rest": 3}, "shares_of_the_highest_filled_state_percent": {"F 2p": 54, "Pb 6s": 24, "Cu 3d": 21, "the rest": 1}, "shares_of_the_lowest_empty_state_percent": {"Cu 3d": 76, "F 2p": 20, "Pb 6p": 1, "the rest": 3}, "other_spins_edge_below_the_valence_band_top_eV": 0.18, "other_spins_edge_above_the_conduction_band_bottom_eV": 3.05, "top_and_bottom_have_opposite_spins": false}, "ground_state": {"method": "r²SCAN+U", "program": "our DFT code", "energy_above_hull_meV_per_atom": 0, "magnetic_order": "ferromagnetic", "kind_of_order_is_decided_in_this_method": false}, "notes_on_the_results": {"notes": ["The remaining notes are on the crystal's structure and ground state.", "The magnetic order is undecided, since the lowest states are too close to rank with confidence.", "The gap depends on the order: in r²SCAN+U and on the same k-points, another state, with opposed spins and no net moment, has a gap that is 0.08 eV wider.", "The electrons with a U may settle in several states, and this is the lowest that a search found in this cell."]}, "run_times": {"this_property": ["Our DFT code, r²SCAN+U single point with density of states (20 atoms, 5×5×5 k-mesh, 11×11×11 k-mesh for the density of states, spin-polarised): 21 s on 16 vCPUs (AMD EPYC)."]}}